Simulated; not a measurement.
{"formula": "CaSnP", "space_group": "P4/nmm", "property": "relaxed structure and formation energy", "method": {"name": "r²SCAN+rVV10", "program": "dft"}, "notes": ["A learned potential took the relaxation's first steps, and DFT finished it. No distortion of lower symmetry was looked for, except any that an order of spins or orbitals brings, so the crystal may be unstable against one.", "The values with spin–orbit coupling rest on a further run, with no atom moved. All the others leave it out.", "The hull is built from a list of measured and predicted phases of these elements, in the same method. Most of those were relaxed by a learned potential and then loosely by DFT, which in a few left the potential's cell as it was.", "The states at the Fermi level are averaged over about 0.1 eV.", "The formation energy is relative to fcc Ca, grey Sn and black P (measured enthalpies usually start from red P or else from white P, which lies higher).", "Our list of phases has no other structure of this formula, so none was compared."], "structure": {"origin_choice": 2, "cell": {"a": 4.162, "c": 8.775}, "sites": [["Ca", "2c", 0.25, 0.25, 0.1587], ["Sn", "2c", 0.25, 0.25, 0.5504], ["P", "2c", 0.25, 0.25, 0.8306]], "relaxed_in": "r²SCAN+rVV10", "before_relaxation": {"source": "a calculated one, made by putting other elements into a structure from the Materials Project or the Crystallography Open Database and relaxing it with the learned potential PET-OMat", "space_group": "P4/nmm", "origin_choice": 2, "cell": {"a": 4.208, "c": 8.899}, "sites": [["Ca", "2c", 0.25, 0.25, 0.1538], ["Sn", "2c", 0.25, 0.25, 0.5504], ["P", "2c", 0.25, 0.25, 0.8293]]}}, "values": {"formation_energy_eV_per_atom": -0.874, "energy_above_hull_meV_per_atom": 0, "cohesive_energy_eV_per_atom": 3.95, "band_gap_eV": 0.0, "states_at_fermi_level_per_eV_per_atom": 0.23, "unenhanced_sommerfeld_coefficient_mJ_per_K2_per_mol_of_atoms": 0.54, "density_g_per_cm3": 4.15, "volume_Å3_per_atom": 25.33, "magnetic_order": "none", "formation_energy_with_spin_orbit_eV_per_atom": -0.872, "band_gap_with_spin_orbit_eV": 0.0, "states_at_fermi_level_with_spin_orbit_per_eV_per_atom": 0.22, "dimensions_of_bonding": 3, "is_polar": false, "nearest_neighbours_Å": {"Sn–P": 2.46, "Ca–P": 2.88}, "neighbours": {"Ca": "5 P (1 at 2.88 and 4 at 2.94 Å) [CaP₅ square pyramid]", "Sn": "1 P at 2.46 Å and 4 Sn at 3.07 Å", "P": "1 Sn at 2.46 Å and 5 Ca (1 at 2.88 and 4 at 2.94 Å) [PSnCa₅ octahedron]"}, "shortest_distances_of_other_pairs_Å": {"Ca–Sn": 3.44}, "lowest_mixture_of_other_formulas": [{"formula": "CaP", "space_group": "P-62m", "share_of_atoms": 0.667, "formation_energy_eV_per_atom": -1.288, "structure_is_from": "the Materials Project"}, {"formula": "Sn", "share_of_atoms": 0.333}], "energy_above_that_mixture_meV_per_atom": -15}, "notes_on_the_results": {"notes": ["Through its 5 P, Ca shares edges with 8 Ca, and corners with 4 Ca (Ca–P–Ca 176°). That count leaves out Sn.", "The relaxed crystal is itself among the listed phases, one built by analogy with a form of SrSnP.", "No moments survive from a start with parallel spins."], "on_the_method": {"known_error": "On compounds with a large volume per atom in our tests, it missed measured formation enthalpies by 0.06 eV per atom and volumes by 1.7% on average. Its competing phases and elements may have used any of our builds. Put on one zero, their energies agreed within 0.13 meV per atom in nine of ten, but about one magnetic run in fifty ended in another state."}}, "run_times": {"relaxation_and_ground_state": ["The learned potential PET-MAD, first guess at the structure, which DFT may not use (6 atoms): 13 s on 4 vCPUs (Intel Xeon).", "r²SCAN+rVV10 single point, 4 runs (6 atoms): from 7 s (196 k-points, light settings) to 8 s (196 k-points, spin-polarised, light settings) on 4 vCPUs (AMD EPYC), summing to 31 s.", "r²SCAN+rVV10 relaxation (6 atoms, 294 k-points, 6 steps): 15 s on 4 vCPUs (AMD EPYC).", "r²SCAN+rVV10 single point with band energies (6 atoms, 294 k-points, bands at 148 k-points): 6 s on 16 vCPUs (AMD EPYC).", "r²SCAN+rVV10 single point with density of states (6 atoms, 128 k-points, 1,024-point k-mesh for the density of states): 11 s on 4 vCPUs (AMD EPYC).", "r²SCAN+rVV10+SOC single point with density of states (6 atoms, 128 k-points, 1,024-point k-mesh for the density of states): 15 s on 16 vCPUs (AMD EPYC).", "Together these used 10 vCPU-minutes."]}}